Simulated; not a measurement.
{"formula": "TbYO2Te", "space_group": "P2_1/m", "property": "effective masses", "method": {"name": "r²SCAN without spin–orbit coupling or phonons, as the bare bands' conductivity masses, averaged over each edge's carriers at 300 K", "program": "Our DFT code and BoltzTraP2 26.3.1", "known_error": "We have no test with 4f electrons in the core, and in our tests against HSE06 with spin–orbit coupling, r²SCAN's mean masses were 8% off for the electrons of 12 semiconductors and 13% off for the holes of nine, which were mostly too light."}, "notes": ["A carrier's mass is the harmonic mean over directions.", "The distance to the next band is the least at one k-point, among the states within 0.1 eV of the edge.", "Spin–orbit coupling on its heavy atoms can change the masses markedly.", "Real 4f levels, which are left out, can lie within the gap, and then take the place of a band edge.", "Coordinates of k are in the reciprocal axes of the conventional cell.", "The remaining notes are on the crystal's structure and ground state.", "Tb is calculated as trivalent, with its 4f electrons held in the core, so their moment and levels are left out. Its PAW file is pslibrary's, regenerated with an added f projector that was set by agreement with VASP.", "Tb's filled 4f level can really lie above the anions' bands, and narrow the gap greatly.", "The gap in r²SCAN is usually too narrow, unless a real 4f level lies inside it.", "The ground state's values with spin–orbit coupling are our DFT code's without it, plus the changes that VASP finds in r²SCAN, since our DFT code can't add it with our PAW files that hold 4f electrons in the core."], "values": {"electron_mass_mₑ": 0.68, "electron_masses_by_direction_mₑ": {"at 13° from [10−1]": 0.44, "along b": 0.92, "at 21° from [101]": 0.94}, "electron_density_of_states_mass_mₑ": 1.1, "effective_density_of_conduction_states_at_300_K_per_cm3": 3.1e+19, "conduction_bottom_at": "near k = (0.5, 0.44, −0.5)", "distance_to_the_next_conduction_band_eV": 0.0, "hole_mass_mₑ": 0.58, "hole_masses_by_direction_mₑ": {"along b": 0.22, "at 8° from the normal to the ab plane": 2.1, "at 8° from a": 10}, "hole_density_of_states_mass_mₑ": 2.1, "effective_density_of_valence_states_at_300_K_per_cm3": 7.8e+19, "valence_top_at": "near k = (0.25, 0, −0.11)", "distance_to_the_next_valence_band_eV": 0.22}, "structure": {"cell": {"a": 6.779, "b": 4.066, "c": 7.742, "beta": 106.49}, "sites": [["Tb", "2e", 0.1678, 0.25, 0.4213], ["Y", "2e", 0.1623, 0.25, 0.9113], ["O", "2e", 0.9817, 0.25, 0.6231], ["O", "2e", 0.9936, 0.25, 0.1211], ["Te", "2e", 0.5479, 0.25, 0.2598]], "relaxed_in": "r²SCAN", "starting_structure": "a calculated one from the Alexandria database"}, "ground_state": {"method": "r²SCAN", "program": "our DFT code", "energy_above_hull_meV_per_atom": 0, "magnetic_order_without_4f_moments": "none"}, "run_times": {"this_property": ["Our DFT code, r²SCAN single point with band energies, 3 runs (10 atoms, 50 k-points): from 8 s (bands at 1 k-point) to 18 s (bands at 75 k-points) on 4 vCPUs (Intel Xeon), summing to 36 s.", "Our DFT code, r²SCAN single point with band energies, 4 runs (10 atoms, 50 k-points): from 13 s (bands at 252 k-points) to 27 s (bands at 320 k-points) on 16 vCPUs (Intel Xeon), summing to 76 s.", "BoltzTraP2, band interpolation and Boltzmann transport (10 atoms, 6 bands, 574 irreducible k-points): 47 s on 4 vCPUs (AMD EPYC).", "Together these used 26 vCPU-minutes."]}}